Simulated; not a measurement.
{"formula": "Zr2Pd2AlSb", "space_group": "I-42d", "property": "Mössbauer parameters", "of": {"nucleus": "121Sb"}, "method": {"name": "r²SCAN", "program": "dft", "known_error": "In our tests its isomer shifts missed 16 measured ones by 0.5 mm/s on average, and its quadrupole couplings missed 83 measured ones of various elements, three of them Sb's, by 10% in the median."}, "notes": ["The parameters are for atoms at rest. Velocities are for the γ ray of 37.13 keV. The coupling is eQVzz, for the ground level's tabulated quadrupole moment Q of −543 mb (Stone, IAEA, INDC(NDS)-0833, 2021).", "The isomer shift is against InSb, from the density at the nucleus by a straight line that is fitted to the measured shifts of 16 sites. In our tests that line put InSb itself at +0.47 mm/s, and not at zero. How well it ranks similar crystals hasn't been tested.", "Spin–orbit coupling is left out, which can move the gradients at and beside Sb. In our tests it moved some heavy elements' by next to nothing, and Bi's in Bi₂Se₃ by over half.", "The remaining notes are on the crystal's structure and ground state.", "In an intermetallic compound, boride, carbide or silicide of a transition metal, the gap in r²SCAN can be too wide as well as too narrow."], "structure": {"cell": {"a": 6.278, "c": 12.566}, "sites": [["Zr", "8c", 0, 0, 0.2456], ["Pd", "8d", 0.2413, 0.25, 0.125], ["Al", "4a", 0, 0, 0], ["Sb", "4b", 0, 0, 0.5]], "relaxed_in": "r²SCAN", "starting_structure": "a calculated one from the Open Quantum Materials Database"}, "values": {"sites": {"Sb": {"isomer_shift_mm_per_s": 2.11, "quadrupole_coupling_mm_per_s": -0.7, "Vzz_1e21_V_per_m2": 1.6, "asymmetry": 0, "Vzz_axis": "along c"}}}, "ground_state": {"method": "r²SCAN", "program": "dft", "energy_above_hull_meV_per_atom": 18, "magnetic_order": "none"}, "notes_on_the_results": {"notes": ["By Löwdin's projections, Sb's valence shell holds 1.53 s and 3.78 p electrons, of which the p orbital along the axis of Vzz holds 1.26 electrons, and the two across it 1.26 each on average. These counts move charge from anions to cations, so they compare only between sites with like neighbours, and to about 0.03 electron. In our tests an imbalance of under 0.2 electron followed the gradient poorly. In a few test crystals an s electron was worth about −19 mm/s of shift, and a p electron +1."]}, "run_times": {"this_property": ["r²SCAN single point with electric field gradients (12 atoms, 147 k-points): 21 s on 4 vCPUs (AMD EPYC).", "r²SCAN single point (12 atoms, 147 k-points): 25 s on 4 vCPUs (AMD EPYC).", "Together these used 3.1 vCPU-minutes."]}}